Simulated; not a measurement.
{"molecule": "ScPhCl2", "what": "The cross section and rate for the ionisation of dichloro(phenyl)scandium by electrons, with its polarisability, in the gas", "formula": "C6H5Cl2Sc", "ligands": {"Ph": "phenyl"}, "about": "Each species is calculated as one molecule in vacuum, in its lowest form found. Molecules are chosen to fill series, and some have never been made.", "note": "ScPhCl2 has 1 further Sc–C contact at a bonding distance (2.47 Å) and 1 further Sc–H contact at a bonding distance (2.22 Å).", "series": ["The ions of MPhCl2, in the gas", "The ions of ScCl2X, in the gas"], "method": {"structure": "The lowest form found of the neutral, a singlet, from starts that the learned potential OrbMol-v2 proposed. It was relaxed in ωB97X-D3(BJ), in PySCF.", "cross_section": "The binary-encounter-Bethe (BEB) model of Kim and Rudd (Phys. Rev. A 50, 3954), a formula with no fitted constant, on the binding and kinetic energies of Hartree–Fock orbitals from PySCF 2.15.1. Those are in def2-TZVP. The level with the largest share (100%) of the orbital that ωB97X-D3(BJ)'s ion lacks is moved to ωB97M-V's vertical ionisation energy, as is any that lies above that, and the others keep Hartree–Fock's energies, which are often too deep. The rates depend strongly on those levels, so they're rougher than the peak. It's the total over all the ions that a collision gives, but leaves out excitation followed by autoionisation. Orbitals of like energies are listed together. Atoms beyond Ne have that basis uncontracted, and SBKJC core potentials, after Huo and Kim (Chem. Phys. Lett. 319, 576). Ionisation from those cores is left out.", "on_G₀W₀'s_levels": "The same sum, on ωB97X-D3(BJ)'s orbitals in that basis, with their binding energies from PySCF's G₀W₀ (density-fitted, by analytic continuation), and with no level moved. Each estimates a band of the photoelectron spectrum, without spin–orbit coupling, though beyond about 20 eV a real band often breaks up into satellites. Levels that DFT puts deeper than 40 eV only keep DFT's energies, and are marked so. A level's make-up is Löwdin's, in the free atoms' orbitals.", "dipole_and_polarisability": "ωB97M-V without its VV10 term, in PySCF, with all electrons in x2c-TZVPPall and diffuse functions. The polarisability is the electronic part alone, from the dipole in small static fields."}, "checks_against_measurements": ["On 1 measured peak cross section of a transition metal's compound, BEB on Hartree–Fock's levels is off by 0.30 Å² (2.0%), but that is too few to judge. BEB on G₀W₀'s levels is off by 9.7%.", "The rates, and the cross sections away from the peak, aren't checked.", "On 23 measured first photoelectron bands of transition metals' compounds (mostly closed shells), G₀W₀ is off by a mean of 0.25 eV (2.6%) and at most 0.7 eV, which passes the limit of 5% that was set beforehand. Their deeper levels aren't checked.", "On 16 measured polarisabilities (of hydrides, halides, three metallocenes and OsO4), ωB97M-V is off by a mean of 0.31 Å³ (3.6%), which passes the limit of 6% that was set beforehand, as do its trends. It had no case like this one, so this counts as unchecked."], "doubts": ["Some of these results are doubtful; see the notes after them."], "vertical_ionisation_energy_eV": {"ωB97M-V": 9.56, "PBE0-D3(BJ)": 9.42, "r²SCAN-D4": 9.21, "B2GP-PLYP-D3(BJ)": 9.64, "CCSD(T)": 9.71}, "Hartree–Fock_orbitals_[binding_eV,kinetic_eV,electrons]": [[9.6, 27.7, 2, "moved to the ionisation energy"], [9.9, 27.8, 2], [11.1, 40.4, 2], [12.3, 22.4, 4], [12.5, 22.4, 4], [13.1, 27.1, 2], [13.6, 25.1, 2], [14.0, 37.2, 2], [14.2, 23.6, 2], [15.4, 35.0, 2], [16.6, 32.3, 2], [17.4, 39.1, 2], [17.8, 34.0, 2], [19.6, 26.7, 2], [22.6, 39.3, 2], [23.0, 38.6, 2], [28.0, 42.1, 4], [28.6, 16.0, 4], [31.8, 39.2, 2], [45.7, 56.8, 6], [73.3, 32.6, 2], [306.3, 435.9, 12]], "BEB_cross_section_Å²": {"10 eV": 0.078, "12 eV": 0.782, "15 eV": 3.25, "20 eV": 8.04, "30 eV": 14.7, "50 eV": 20.1, "70 eV": 21.2, "100 eV": 20.6, "200 eV": 16.2, "500 eV": 9.48, "1000 eV": 5.74}, "its_peak": {"eV": 72, "Å²": 21.2}, "BEB_rate_coefficient_for_Maxwellian_electrons_m³_per_s": {"kT = 2 eV": {"value": 5.1e-16, "with_the_methods'_highest_and_lowest_ionisation_energies": [5e-16, 5.6e-16]}, "kT = 3 eV": {"value": 4.3e-15, "with_the_methods'_highest_and_lowest_ionisation_energies": [4.2e-15, 4.5e-15]}, "kT = 5 eV": {"value": 2.9e-14, "with_the_methods'_highest_and_lowest_ionisation_energies": [2.8e-14, 2.9e-14]}, "kT = 10 eV": {"value": 1.5e-13, "with_the_methods'_highest_and_lowest_ionisation_energies": [1.5e-13, 1.5e-13]}}, "on_G₀W₀'s_levels": {"G₀W₀_levels_[binding_eV,kinetic_eV,electrons,make-up]": [[9.7, 29.8, 2, "94% C 2p"], [9.8, 43.0, 2, "65% C 2p"], [9.9, 29.9, 2, "92% C 2p"], [11.5, 22.9, 4, "92% Cl 3p"], [11.7, 23.3, 4, "86% Cl 3p"], [12.1, 28.7, 2, "88% Cl 3p"], [12.6, 26.3, 2, "85% Cl 3p"], [12.8, 38.0, 2, "68% C 2p, 29% H 1s"], [13.1, 25.2, 2, "92% C 2p"], [14.0, 36.0, 2, "69% C 2p, 23% H 1s"], [15.1, 33.3, 2, "70% C 2p, 25% H 1s"], [15.5, 39.4, 2, "90% C 2p"], [16.1, 35.1, 2, "49% C 2p, 33% H 1s"], [17.7, 27.6, 2, "61% C 2p, 26% H 1s"], [19.8, 39.9, 2, "54% C 2p, 29% C 2s"], [20.3, 39.2, 2, "50% C 2p, 30% C 2s"], [23.8, 16.2, 4, "88% Cl 3s"], [24.0, 42.9, 4, "58% C 2s, 28% C 2p"], [26.8, 39.8, 2, "71% C 2s"], [39.5, 55.9, 4, "98% Sc 3p"], [40.1, 56.7, 2, "99% Sc 3p", "DFT's"], [62.9, 32.2, 2, "97% Sc 3s", "DFT's"], [280.3, 435.4, 12, "99% C 1s", "DFT's"]], "BEB_cross_section_Å²": {"10 eV": 0.0729, "12 eV": 1.08, "15 eV": 4.36, "20 eV": 9.89, "30 eV": 17.4, "50 eV": 23.2, "70 eV": 24.2, "100 eV": 23.3, "200 eV": 18.2, "500 eV": 10.5, "1000 eV": 6.37}, "its_peak": {"eV": 70, "Å²": 24.2}, "BEB_rate_coefficient_for_Maxwellian_electrons_m³_per_s": {"kT = 2 eV": 6.8e-16, "kT = 3 eV": 5.6e-15, "kT = 5 eV": 3.6e-14, "kT = 10 eV": 1.8e-13}, "agreement": "Its first level, at 9.68 eV, is 1% above ωB97M-V's vertical ionisation energy. Its peak is 14% above that on Hartree–Fock's levels, and its rate at kT = 3 eV is 29% above theirs."}, "in_ωB97M-V": {"dipole_moment_D": 3.78, "mean_polarisability_Å³": 19.8}, "atoms_in_ωB97X-D3(BJ)_Å": "Sc 0.000 0.000 0.000; C 0.417 -0.786 -2.308; C 0.681 -1.212 -3.618; C 0.559 -2.567 -3.903; C 0.182 -3.469 -2.894; C -0.076 -3.021 -1.602; C 0.038 -1.657 -1.280; H 0.527 0.315 -2.139; H 0.973 -0.500 -4.395; H 0.757 -2.931 -4.914; H 0.091 -4.533 -3.131; H -0.368 -3.743 -0.833; Cl 1.871 0.408 1.265; Cl -1.974 1.151 0.214", "notes_on_the_results": {"doubts": ["In PBE0-D3(BJ) and r²SCAN-D4, ScPhCl2⁺ at the neutral's structure slid away from the electronic state that it started in."]}, "run_times": ["ωB97X-D3(BJ) relaxations of a neutral species, with its vibrations, and its single points in four functionals and with spin–orbit coupling, and its ions at that structure, its Hartree–Fock orbitals and its dipole in small fields, in PySCF (14 atoms): 881 s on 8 vCPUs (AMD EPYC).", "ωB97X-D3(BJ) single points of a neutral and its cation, with the neutral's Hartree–Fock orbitals and G0W0 levels, in PySCF (14 atoms): 209 s on 8 vCPUs (AMD EPYC)."]}